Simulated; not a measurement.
{"formula": "ZrMn6Sn6", "space_group": "P6/mmm", "property": "phonon spectrum", "method": {"name": "harmonic phonons by finite displacements in r²SCAN", "program": "The DFT code for the forces and phonopy 4.13 for the interpolation, with our own scripts for the force constants and sums", "known_error": "In our tests on crystals that r²SCAN makes magnetic metals, the highest optical frequency at Γ, without any longitudinal shift, was typically 4% from the measured one and at worst 19% (12 crystals), but it gave a stable ferromagnet (hcp Co) a large imaginary mode in two programs."}, "notes": ["The force constants are from frozen waves at 4 distinct wavevectors, on a superlattice that is at least 11 Å across.", "The electrons are smeared by 0.15 eV, which weakens any anomaly that comes from the Fermi surface.", "The sums over the modes are given whether or not the crystal survives to each temperature, and leave out anharmonicity, thermal expansion, the electrons' part and the spins' part.", "The k-points can move a metal's low modes far: in our tests a denser mesh raised one by half in one metal, and made a large imaginary one real in another.", "An instability that the Fermi surface causes between the calculated wavevectors could be missed, as could a weak one to a uniform strain.", "The Debye temperature is that of a Debye spectrum with the same mean frequency, and can lie far from the usual one, which rests on the sound waves.", "The dispersion's lines are in the reciprocal axes of the conventional cell, and run from Γ up to the wave that doubles the primitive cell. A point with * is interpolated, which is least sure for the lowest branches, and can make a real mode imaginary.", "The values leave out spin–orbit coupling.", "The remaining notes are on the crystal's structure and ground state.", "r²SCAN can give a metal moments that are too large, or that the real one lacks, and can choose the wrong order.", "r²SCAN's large moments on Mn made several metals' volumes over 5% too large in our tests."], "values": {"has_imaginary_modes": false, "highest_frequency_cm-1": 270, "optical_frequencies_at_gamma_cm-1": [70, 70, 74, 84, 84, 94, 94, 95, 95, 123, 126, 126, 127, 132, 137, 137, 139, 139, 154, 154, 157, 157, 160, 160, 169, 169, 190, 204, 204, 206, 206, 208, 208, 246, 257, 270], "frequencies_at_zone_boundary_cm-1": {"A": [42, 42, 48, 48, 72, 84, 87, 89, 89, 94, 94, 100, 100, 106, 106, 115, 123, 131, 139, 139, 143, 154, 155, 155, 157, 157, 174, 183, 183, 199, 199, 206, 206, 206, 206, 217, 234, 261, 264], "M": [59, 66, 76, 80, 84, 87, 89, 90, 91, 92, 105, 105, 108, 108, 113, 113, 116, 123, 124, 128, 129, 132, 140, 148, 151, 152, 166, 171, 173, 187, 195, 199, 205, 209, 212, 216, 230, 237, 252], "L": [66, 67, 75, 80, 81, 83, 87, 91, 91, 92, 105, 106, 107, 109, 111, 111, 111, 120, 129, 131, 132, 137, 142, 143, 147, 154, 178, 178, 182, 186, 193, 194, 200, 200, 202, 224, 232, 246, 247]}, "dispersion_cm-1": {"(ζ, 0, 0)": {"ζ = 0": [0, 0, 0, 70, 70, 74, 84, 84, 94, 94, 95, 95, 123, 126, 126, 127, 132, 137, 137, 139, 139, 154, 154, 157, 157, 160, 160, 169, 169, 190, 204, 204, 206, 206, 208, 208, 246, 257, 270], "ζ = 1/4*": [40, 45, 67, 72, 74, 84, 86, 87, 88, 95, 99, 101, 114, 114, 114, 122, 127, 127, 131, 134, 135, 138, 149, 152, 155, 157, 166, 169, 189, 190, 193, 198, 204, 208, 208, 208, 239, 249, 263], "ζ = 1/2": [59, 66, 76, 80, 84, 87, 89, 90, 91, 92, 105, 105, 108, 108, 113, 113, 116, 123, 124, 128, 129, 132, 140, 148, 151, 152, 166, 171, 173, 187, 195, 199, 205, 209, 212, 216, 230, 237, 252]}, "(ζ, ζ, 0)": {"ζ = 0": [0, 0, 0, 70, 70, 74, 84, 84, 94, 94, 95, 95, 123, 126, 126, 127, 132, 137, 137, 139, 139, 154, 154, 157, 157, 160, 160, 169, 169, 190, 204, 204, 206, 206, 208, 208, 246, 257, 270], "ζ = 1/3*": [59, 69, 81, 81, 88, 88, 89, 89, 91, 95, 98, 98, 105, 105, 118, 121, 121, 123, 123, 127, 128, 128, 136, 136, 148, 155, 166, 167, 171, 185, 197, 197, 209, 216, 216, 224, 224, 238, 238], "ζ = 1/2": [59, 66, 76, 80, 84, 87, 89, 90, 91, 92, 105, 105, 108, 108, 113, 113, 116, 123, 124, 128, 129, 132, 140, 148, 151, 152, 166, 171, 173, 187, 195, 199, 205, 209, 212, 216, 230, 237, 252]}, "(0, 0, ζ)": {"ζ = 0": [0, 0, 0, 70, 70, 74, 84, 84, 94, 94, 95, 95, 123, 126, 126, 127, 132, 137, 137, 139, 139, 154, 154, 157, 157, 160, 160, 169, 169, 190, 204, 204, 206, 206, 208, 208, 246, 257, 270], "ζ = 1/4*": [23, 23, 42, 62, 62, 76, 87, 87, 94, 94, 96, 96, 114, 117, 117, 123, 124, 131, 139, 139, 140, 154, 154, 157, 157, 158, 168, 176, 176, 203, 203, 203, 205, 205, 207, 207, 242, 259, 267], "ζ = 1/2": [42, 42, 48, 48, 72, 84, 87, 89, 89, 94, 94, 100, 100, 106, 106, 115, 123, 131, 139, 139, 143, 154, 155, 155, 157, 157, 174, 183, 183, 199, 199, 206, 206, 206, 206, 217, 234, 261, 264]}}, "density_of_states": {"bin_width_cm-1": 20, "percent_of_modes": [0, 1, 3, 8, 17, 14, 14, 10, 6, 10, 9, 4, 4, 1]}, "mean_frequency_cm-1": 140, "mean_frequency_by_element_cm-1": {"Zr": 122, "Mn": 169, "Sn": 115}, "debye_temperature_of_the_mean_frequency_K": 269, "widest_gap_cm-1": 0, "zero_point_energy_meV_per_atom": 26.1, "vibrational_free_energy_meV_per_atom": {"50 K": 26, "100 K": 21, "200 K": -1, "298 K": -34, "600 K": -180, "1000 K": -433}, "vibrational_entropy_J_per_K_mol_atoms": {"50 K": 4.2, "100 K": 13.5, "200 K": 27.8, "298 K": 37.2, "600 K": 54.2, "1000 K": 66.9}, "isochoric_heat_capacity_J_per_K_mol_atoms": {"50 K": 9.0, "100 K": 17.8, "200 K": 22.7, "298 K": 23.9, "600 K": 24.7, "1000 K": 24.8}, "isochoric_specific_heat_at_298_K_J_per_g_K": 0.274, "mean_on_site_force_constant_N_per_m": {"Zr": 87, "Mn": 101, "Sn": 106}, "rms_displacement_along_one_axis_at_298_K_Å": {"Zr": 0.09, "Mn": 0.087, "Sn": 0.085}, "rms_displacement_along_one_axis_at_0_K_Å": {"Zr": 0.041, "Mn": 0.046, "Sn": 0.038}, "rms_displacement_by_axis_at_298_K_Å": {"Zr": {"c": 0.099, "perpendicular to c": 0.085}, "Mn": {"c": 0.086, "perpendicular to c": 0.087}, "Sn": {"c": 0.078, "perpendicular to c": 0.088}}}, "structure": {"cell": {"a": 5.562, "c": 9.138}, "sites": [["Zr", "1a", 0, 0, 0], ["Mn", "6i", 0.5, 0, 0.2453], ["Sn", "2c", "1/3", "2/3", 0], ["Sn", "2d", "1/3", "2/3", 0.5], ["Sn", "2e", 0, 0, 0.3286]], "relaxed_in": "r²SCAN", "starting_structure": "a calculated one from the Materials Project"}, "ground_state": {"method": "r²SCAN", "program": "dft", "energy_above_hull_meV_per_atom": 7, "magnetic_order": "antiferromagnetic"}, "notes_on_the_results": {"notes": ["The zone's boundary is listed only where a wave doubles the cell. The softest mode there has 76% of its kinetic energy on Sn and 24% on Mn, and moves the atoms mostly perpendicular to c. Sn moves furthest.", "The spectrum has no gap wider than 6 cm⁻¹.", "The forces are those of its calculated antiferromagnetic order at 0 K."]}, "run_times": {"this_property": ["r²SCAN single point, 15 runs (26 atoms, 300 k-points, spin-polarised): 46 s to 8.6 min each on 16 vCPUs (AMD EPYC), summing to 91 min.", "r²SCAN single point, 15 runs (52 atoms, 150 k-points, spin-polarised): 6.8 to 8.6 min each on 32 vCPUs (AMD EPYC), summing to 1.9 h.", "phonopy, phonon spectrum and thermal properties from given force constants (13 atoms): 2 s on 4 vCPUs (AMD EPYC).", "phonopy, phonon density of states from given force constants (13 atoms): 1 s on 4 vCPUs (AMD EPYC).", "phonopy, phonon dispersion from given force constants (13 atoms): 2 s on 4 vCPUs (AMD EPYC).", "Together these used 87 vCPU-hours."]}}